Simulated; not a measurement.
{"formula": "MgAl2O4", "space_group": "Pnma", "property": "point defect", "of": {"defect": "Mg on Al's site", "site": ["Al", "4c", 0.0585, 0.25, 0.3834]}, "method": {"name": "r²SCAN supercell at one k-point, searched from several starting structures in PBEsol, corrected for its size, and set against HSE06's band edges", "program": "VASP 6.6.1, with our DFT code for the band edges and the permittivity, and pydefect 0.10.1 for the correction", "known_error": "This sort of defect wasn't checked systematically, but donors' levels deeper than 0.1 eV were 0.4 eV from measured ones on average, and anion vacancies' 0.6 eV, and localised holes were up to 0.8 eV too deep; formation energies were 0.5 eV off for Schottky and Frenkel pairs, nearly all in halides, and a like calculation of neutral oxygen vacancies was 0.8 eV off."}, "notes": ["The remaining notes are on the crystal's structure and ground state.", "The measured crystal that matches it was made under high pressure, and may be only metastable at normal pressure.", "A real form can lie above another if it is made at high pressure or temperature. DFT can also misrank two forms, as r²SCAN puts rutile above anatase, and hcp Co above bcc.", "The gap in r²SCAN is typically 20 to 30% too narrow, by our tests."], "caution": "Some of these results are doubtful; see the notes after them.", "values": {"host_band_gap_eV": 7.13, "stable_charges": [0, -1], "further_charges_may_be_stable": true, "transition_levels": [{"charges": "0/-1", "above_valence_band_eV": 1.53, "below_conduction_band_eV": 5.6, "kind": "hole localised at the defect"}], "formation_energy_with_fermi_level_at_valence_band_top_eV": {"0": 1.47, "-1": 3.0}, "formation_energy_with_fermi_level_in_mid_gap_eV": -0.56, "growth_for_these_energies": {"favours_the_defect": "most", "chemical_potentials_from_elements_at_0_K_eV": {"Mg": -4.85, "Al": -6.62}, "in_equilibrium_with": ["the phases into which the crystal would decompose, in its place", "O₂ gas at 1000 K and 1 bar", "solid MgO from the Materials Project", "solid Mg₃Al₁₄O₂₄ from the Materials Project"]}, "opposite_growth": {"chemical_potentials_from_elements_at_0_K_eV": {"Mg": -0.43, "Al": 0.0}, "in_equilibrium_with": ["the phases into which the crystal would decompose, in its place", "elemental Al", "solid MgO from the Materials Project", "solid Mg₃Al₁₄O₂₄ from the Materials Project"], "adds_to_formation_energy_eV": 2.21}, "unpaired_electrons": {"0": 1, "-1": 0}, "capture_of_a_carrier": {"charge_before": 0, "captures": "electron", "zero_phonon_line_eV": 5.6, "relaxation_energy_eV": 1.96, "mean_phonon_energy_meV": 75, "huang_rhys_factor": 26.1, "classical_barrier_to_nonradiative_capture_eV": 1.69, "emission_peak_if_radiative_eV": 3.64, "emission_width_at_300_K_eV": 0.95}}, "structure": {"cell": {"a": 8.661, "b": 2.784, "c": 9.932}, "sites": [["Mg", "4c", 0.2451, 0.25, 0.1524], ["Al", "4c", 0.0585, 0.25, 0.3834], ["Al", "4c", 0.0868, 0.25, 0.8967], ["O", "4c", 0.0883, 0.25, 0.5706], ["O", "4c", 0.2992, 0.25, 0.8315], ["O", "4c", 0.3799, 0.25, 0.5292], ["O", "4c", 0.4638, 0.25, 0.2838]], "relaxed_in": "r²SCAN", "starting_structure": "a measured one from the Crystallography Open Database"}, "ground_state": {"method": "r²SCAN", "program": "our DFT code", "energy_above_hull_meV_per_atom": 90, "magnetic_order": "none"}, "notes_on_the_results": {"notes": ["Charges from +1 to −1 were calculated, in a supercell of 112 atoms whose images lie 10.3 Å apart. There, at one mean-value k-point, away from Γ, VASP relaxed ten defect structures with PBEsol, and then, with r²SCAN, the best at each charge that the defect held. A relaxation stops, often at its first step in the second functional, once it is predicted to gain under 4 meV more in the first or 8 meV in the second, and that gain is counted. One that runs out of steps may have up to 50 meV left. The size correction (after Kumagai and Oba) uses a static permittivity of 12 to 20 by axis. Of two sites it is on the one that is lowest at a charge of −1, by 0.28 eV in PBEsol. Its other charges were started only there, and on another site its levels may differ.", "Aligned by the mean electrostatic potential, HSE06's valence-band top lies 0.88 eV below r²SCAN's, and its conduction-band bottom 0.03 eV above r²SCAN's, whose gap is 6.23 eV with the supercell's settings. Unless it is said below, a deep level stays put while those edges move, so its depth changes by that edge's shift.", "At the level (0/−1) the hole is localised on a pair of O that were 2.53 Å apart. Its energy is taken from the orbital that it empties, in the distorted cell with that orbital filled, since r²SCAN would spread it out, and moves with the valence-band top from r²SCAN to HSE06. It isn't known whether the defect can turn positive, since no starting structure put a second hole into the first one's distortion.", "At a charge of −1, it has 6 O at 1.97 to 2.06 Å, where Al had 6 O at 1.85 to 1.94 Å. At a charge of 0 the defect has the localised hole. It is shared by two O, which close from 2.53 to 2.18 Å and hold 45% and 39% of its orbital.", "These energies put the crystal 49 meV per atom above its competing phases of other formulas, so it is taken as level with them, which narrows the chemical potentials' range or fixes them.", "At a charge of 0 the defect can capture an electron from the conduction-band bottom, which frees 5.60 eV. The atoms then move, by 1.9 amu^½ Å in mass-weighted distance, and give 1.96 eV to phonons, so the emission peaks at 3.64 eV. Of that relaxation, 0.49 eV is the correction for the cell's size, mostly for the ions' polarisation beyond it. The motion and its forces are only those within the cell. By the forces that set off that motion, the phonons' mean energy is 75 meV, and so the Huang–Rhys factor is 26. That makes the band 0.90 eV wide at half its height in the cold, and 0.95 eV at 300 K. The two states' parabolas cross 1.7 eV up, which is the classical barrier to capture without light. Any error in HSE06's gap passes into these energies. Stiff modes rule the phonons' mean energy, so the Huang–Rhys factor is a lower bound. In our tests in GaN, this method's emission peaks were 0.15 to 0.9 eV too low.", "By this method a hole also traps itself in the perfect crystal, by 1.00 eV, so no more than the rest of its depth binds it to the defect.", "With the Fermi level at the valence-band top, the formation energy is 2.97 eV at a charge of +1. By these runs that charge is never stable, and in a larger cell the defect may not keep it.", "O₂ is taken as no richer than at 1000 K and 1 bar, and all else is at 0 K. With the Fermi level less than 4.13 eV below the conduction-band bottom its energy is below zero, so it would form until it had pushed the Fermi level back.", "Only the nearest neighbours are listed, so longer bonds may be left out. HSE06 often makes so wide a gap too narrow, by a few tenths of an eV or, in the widest, by over 2 eV, so levels may lie further from one edge or both than is given, and one just inside the true gap may be missed. The edges' error also passes into the formation energies of charged states, and of those with a shallow or localised carrier.", "The remaining notes are on the crystal's structure and ground state.", "The crystal lies 90 meV per atom above another structure of this formula, a measured one (COD 9005807) in space group Fd-3m."]}, "run_times": {"this_property": ["Our DFT code, r²SCAN single point (28 atoms, 40 k-points): 9 s on 4 vCPUs (AMD EPYC).", "Our DFT code, HSE06 single point (28 atoms, 24 k-points): 32 s on 16 vCPUs (AMD EPYC).", "Our DFT code, r²SCAN single point with band energies (28 atoms, 108 k-points, bands at 4 k-points): 39 s on 4 vCPUs (Intel Xeon).", "Our DFT code, r²SCAN DFPT Γ-point phonons, permittivity and Born charges with their ground state (28 atoms, 40 k-points, further k-points of its own for the field's response): 45 s on 16 vCPUs (AMD EPYC).", "pydefect, finite-size charge corrections, 18 runs: 2 to 3 s each on 4 vCPUs, summing to 39 s.", "Its runs, timed or not, include those on the perfect crystal, and any on an element, but not those behind its hull of competing phases."]}}